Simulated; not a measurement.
{"material": "amorphous As₂₄Te₇₆", "nominal_atomic_percent": {"As": 24.0, "Te": 76.0}, "how_its_cells_were_made": "A learned potential (a NEP) made 4 melts of about 100 atoms. Molecular dynamics on the forces of r²SCAN+rVV10, by the DFT code at Γ and a low cutoff, cooled them from 1200 to 300 K at 14 K/ps, under 0.3 GPa. The same functional and build, without spin, then relaxed each glass's atoms and volume at 0 K. The load was chosen to bring six trial glasses near their measured densities when a learned potential cooled them. So fast a quench leaves more disorder than a real glass has, and keeps some of its melt's bonds. The composition may really crystallise or unmix.", "cell": "Number 1 of 4. One cell's values scatter about the glass's.", "atoms_in_the_cell": {"As": 24, "Te": 76}, "structure": {"method": "A quench on DFT's forces, last relaxed in r²SCAN+rVV10 by the DFT code.", "cubic_cell_side_angstrom": 15.231, "positions_angstrom": {"As": [[1.7, 9.0, 4.57], [4.52, 1.27, 0.18], [14.68, 13.64, 8.66], [3.71, 5.0, 12.49], [3.46, 8.08, 1.07], [9.77, 10.7, 8.93], [11.28, 4.91, 6.17], [9.77, 10.81, 11.44], [9.73, 8.65, 4.65], [4.4, 14.08, 0.63], [8.35, 3.72, 4.85], [1.74, 11.39, 3.96], [2.11, 11.07, 10.2], [5.53, 5.71, 3.68], [6.6, 12.1, 11.18], [0.64, 4.41, 12.43], [3.29, 13.12, 9.29], [6.26, 3.3, 3.65], [4.25, 5.21, 7.12], [6.14, 11.23, 8.88], [8.73, 1.51, 0.62], [8.0, 2.38, 12.08], [8.21, 12.56, 8.4], [0.77, 2.06, 6.98]], "Te": [[12.23, 5.21, 8.59], [14.31, 2.8, 9.5], [5.54, 4.93, 10.61], [6.52, 10.55, 1.42], [6.39, 14.45, 2.39], [3.01, 7.51, 12.38], [0.99, 5.91, 9.07], [10.11, 0.43, 6.66], [5.78, 2.18, 10.53], [12.19, 13.66, 1.24], [9.3, 1.3, 4.19], [2.25, 10.71, 14.75], [2.18, 0.24, 5.38], [7.89, 3.81, 1.62], [5.99, 7.96, 0.31], [12.9, 0.44, 9.19], [5.26, 4.9, 14.67], [13.44, 8.85, 7.78], [7.24, 8.85, 9.23], [12.54, 6.81, 4.78], [6.91, 8.36, 12.02], [4.73, 0.84, 6.36], [8.69, 7.16, 2.64], [15.23, 3.9, 5.26], [9.7, 3.52, 10.45], [10.18, 13.95, 14.44], [14.15, 4.4, 1.27], [7.34, 9.52, 5.55], [9.67, 6.08, 11.6], [1.26, 12.99, 13.53], [9.2, 0.05, 11.46], [5.05, 10.4, 12.39], [3.07, 5.44, 1.1], [3.09, 11.65, 6.28], [11.48, 12.8, 11.51], [12.5, 10.09, 14.09], [11.26, 6.01, 2.48], [10.14, 3.04, 14.2], [3.19, 7.38, 8.2], [15.12, 11.83, 11.42], [4.84, 14.03, 11.23], [10.87, 10.44, 3.09], [6.79, 0.45, 14.32], [11.65, 8.96, 11.74], [7.74, 0.85, 8.0], [8.49, 11.01, 14.82], [0.45, 6.82, 13.49], [5.41, 13.71, 4.89], [13.92, 0.27, 0.0], [3.2, 5.03, 4.74], [3.03, 1.33, 13.24], [8.54, 5.58, 14.06], [0.19, 8.23, 2.51], [10.94, 7.73, 8.42], [4.13, 8.86, 3.52], [12.86, 2.06, 1.93], [0.08, 10.68, 1.31], [7.58, 3.61, 7.35], [14.14, 14.28, 6.11], [1.56, 15.09, 9.47], [11.19, 11.18, 5.91], [2.92, 3.06, 8.18], [11.75, 12.56, 8.7], [14.46, 11.9, 4.7], [10.38, 9.04, 0.42], [12.75, 5.71, 14.46], [13.29, 4.03, 12.12], [0.86, 10.91, 7.85], [2.03, 14.16, 1.74], [1.9, 1.43, 2.85], [14.69, 7.94, 10.12], [11.6, 0.69, 13.02], [1.01, 2.71, 14.6], [6.71, 6.55, 5.93], [12.67, 2.86, 5.24], [8.59, 12.29, 5.79]]}}, "density": {"method": "The volume that r²SCAN+rVV10 gave in the DFT code, after its own quench.", "known_error": "It wasn't checked against measurements of glasses with Sb or Te.", "g_per_cm3": 5.4}, "thermal_conductivity": {"method": "Calculated by the harmonic theory of Allen and Feldman, in r²SCAN+rVV10 without spin, by a plane-wave PAW code. That relaxed the cell's atoms again at its volume, to 0.003 eV/Å, and found its force constants by perturbation theory, at 300 eV and Γ. They were interpolated to 4×4×4 wavevectors, with the long-ranged forces of the Born charges. A mode's diffusivity sums its couplings to the others by the heat flux, and we gave that sum's delta function a Gaussian's standard deviation of 0.26 meV, which is four spacings of the lower half of the modes. The modes have Bose–Einstein statistics, and the structure is frozen at every temperature. Anharmonicity, the long free paths of sound waves, any electrons' heat and a film's interfaces are left out.", "known_error": "It usually reads low, and it failed its check on changes. For about 35 chalcogenide glasses and films at room temperature, it gave a median of about 0.75 of the measured value, and 0.6 to 1.15 for eight in ten. Most bulk selenides read about 0.7, as did Ge₂Sb₂Te₅, the best-measured film, while one laboratory's films and two Te-rich glasses mostly read high. It followed the changes among bulk Ge–Ga–Se glasses, but among like tellurides it did worse than assuming none. Other temperatures are unchecked, and many such glasses soften or crystallise below 600 K. Those checks were on cells that learned potentials had cooled, and none has tested cells that DFT cooled.", "cautions": ["Some of these results are doubtful; see the notes after them."], "at_300_k_w_per_m_k": 0.125, "along_x_y_and_z_at_300_k_w_per_m_k": [0.12, 0.126, 0.129], "by_temperature_w_per_m_k": {"100 K": 0.119, "150 K": 0.123, "200 K": 0.124, "250 K": 0.125, "300 K": 0.125, "400 K": 0.125, "500 K": 0.126, "600 K": 0.126}, "notes_on_the_results": {"cautions": ["In this cell, some interpolated modes away from Γ are imaginary, and are left out."]}}, "run_times": ["r²SCAN+rVV10 relaxation, perturbation theory with a field and Allen–Feldman sums in the DFT code (100 atoms): 6,063 s on 16 vCPUs (Intel Xeon)."]}